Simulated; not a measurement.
{"formula": "Ca4Pt3", "space_group": "R-3m", "property": "optical response and colour of a metal", "method": {"name": "r²SCAN", "program": "dft", "known_error": "In our tests on 21 metals, its reflectance near 633 nm missed the measured one by 4 percentage points in the median, but by 19 to 28 in copper, TiN and AuAl₂, and in an earlier test by 38 in VN."}, "notes": ["The spectrum is that of independent particles, without local fields or spin–orbit coupling. The free electrons' damping isn't calculated, but taken as 0.1 eV. The transitions between bands are smeared by 0.1 eV, and their lifetimes, which would smooth peaks and dips, are left out.", "A reflectance is a flat surface's at normal incidence, and the colour is that of its mirror reflection in daylight. They and ε are means over polarisations. The film is free-standing and has that mean ε, and the sunlight is AM1.5G. The sphere is far smaller than the wavelength, and a value for a range is a mean over photon energy.", "The lowest plasmon is taken as the first energy at which ε₁ rises through zero with an ε₂ under 2, or under 5 if that zero is sharp. The strongest peak of energy loss can lie far higher. Over 8 eV ε₁ often grazes zero, so the plasmon can be many eV wide, and another zero could have counted. Its energy hasn't been tested against measurement."], "values": {"unscreened_plasma_energy_of_free_electrons_eV": 2.98, "least_unscreened_plasma_energy_over_polarisations_eV": 2.87, "polarisation_of_plasmon_and_onset": "none, as they are those of the mean ε", "lowest_plasmon_eV": 10.33, "interband_onset_eV": null, "reflectance_percent": {"450 nm": 59, "550 nm": 51, "633 nm": 52, "650 nm": 51}, "permittivity_at_633_nm": {"ε1": -0.13, "ε2": 18}, "interband_ε2": {"0.5 eV": 34, "0.75 eV": 43, "1 eV": 35, "1.25 eV": 20, "1.5 eV": 14, "2 eV": 17, "3 eV": 7.5, "5 eV": 4.3}, "plasmonic_quality_−ε1/ε2_at_633_nm": 0.01, "colour_CIELAB": {"L*": 78, "a*": -1, "b*": -6, "C*": 6}, "sunlight_absorbed_by_an_opaque_piece_percent": 44, "daylight_through_a_10_nm_film_percent": 26, "width_of_hyperbolic_range_eV": 0.0, "absorption_of_a_small_sphere_in_water_um2_per_um3": {"400 to 700 nm": 21, "700 to 1350 nm": 7.1}, "mean_interband_ε2_from_800_to_2500_nm": 30}, "structure": {"cell": {"a": 4.902, "c": 23.992}, "sites": [["Ca", "6c", 0, 0, 0.1246], ["Ca", "6c", 0, 0, 0.3748], ["Pt", "3a", 0, 0, 0], ["Pt", "6c", 0, 0, 0.25]], "relaxed_in": "r²SCAN", "starting_structure": "a calculated one from the Alexandria database"}, "ground_state": {"method": "r²SCAN", "program": "dft", "energy_above_hull_meV_per_atom": 27, "magnetic_order": "none"}, "notes_on_the_results": {"notes": ["The free electrons' plasma energy is 2.98 eV (3.0 across c and 2.9 along c). The mean ε₁ first rises through zero at 0.51 eV, but with an ε₂ of 40 that is too damped to count as a plasmon. The lowest zero that is sharp, or has little loss, is the plasmon at 10.33 eV.", "Up to 8 eV, the mean ε₂ of the transitions between bands has local peaks of 44 at 0.8 eV and 6.2 at 6.0 eV. It is already over 1 at 0.3 eV, the lowest energy that is looked at, so no onset is given. A clear window, in which it stays under 1 just above the plasmon, is looked for only where the plasmon lies under 5 eV.", "At 633 nm, by axis, ε is 0.54 + 16i across c and −1.5 + 21i along c. Depending on the polarisation, it reflects 50% across c and 56% along c, a contrast of 6 points.", "Between 0.5 and 5 eV, a small sphere of it in water absorbs with its most prominent peak at 3.52 eV, where its cross-section for each volume is 83 μm² per μm³ and ε is −2.6 + 3.9i for the polarisation that absorbs most. The sphere's plasmon needs ε₁ near −3.5 and a small ε₂.", "From 1.88 eV to 2.32 eV, ε₁ is negative for one polarisation and positive for another, and that is the widest of several such stretches. But to count as hyperbolic it has to be larger in size than ε₂ in both, and no such range is 0.05 eV wide. Within that stretch it comes nearest at 2.24 eV, where ε is 2.2 + 17i across c and −2.3 + 17i along c."]}, "run_times": {"this_property": ["r²SCAN single point with independent-particle optics (7 atoms, 392 k-points, 131 bands, k·p interpolation between the k-points): 54 s on 4 vCPUs (Intel Xeon)."]}}